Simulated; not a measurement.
{"formula": "Zr4RuRh3", "space_group": "P4/mmm", "property": "optical response and colour of a metal", "method": {"name": "r²SCAN", "program": "dft", "known_error": "In our tests on 21 metals, its reflectance near 633 nm missed the measured one by 4 percentage points in the median, but by 19 to 28 in copper, TiN and AuAl₂, and in an earlier test by 38 in VN."}, "notes": ["The spectrum is that of independent particles, without local fields or spin–orbit coupling. The free electrons' damping isn't calculated, but taken as 0.1 eV. The transitions between bands are smeared by 0.1 eV, and their lifetimes, which would smooth peaks and dips, are left out.", "A reflectance is a flat surface's at normal incidence, and the colour is that of its mirror reflection in daylight. They and ε are means over polarisations. The film is free-standing and has that mean ε, and the sunlight is AM1.5G. The sphere is far smaller than the wavelength, and a value for a range is a mean over photon energy. The dip is the lowest clear local minimum from 390 to 750 nm, and its place is only rough.", "The lowest plasmon is taken as the first energy at which ε₁ rises through zero with an ε₂ under 2, or under 5 if that zero is sharp. The strongest peak of energy loss can lie far higher. Over 8 eV ε₁ often grazes zero, so the plasmon can be many eV wide, and another zero could have counted. Its energy hasn't been tested against measurement."], "structure": {"cell": {"a": 3.274, "c": 13.103}, "sites": [["Zr", "2g", 0, 0, 0.1242], ["Zr", "2g", 0, 0, 0.375], ["Ru", "1c", 0.5, 0.5, 0], ["Rh", "1d", 0.5, 0.5, 0.5], ["Rh", "2h", 0.5, 0.5, 0.2489]], "relaxed_in": "r²SCAN", "starting_structure": "a guess, made by putting other elements into a known structure and scaling its cell"}, "values": {"unscreened_plasma_energy_of_free_electrons_eV": 5.68, "polarisation_of_plasmon_and_onset": "none, as they are those of the mean ε", "lowest_plasmon_eV": 11.42, "interband_onset_eV": null, "reflectance_percent": {"450 nm": 39, "550 nm": 40, "633 nm": 49, "650 nm": 50}, "permittivity_at_633_nm": {"ε1": -1.3, "ε2": 13}, "dip_in_reflectance": {"wavelength_nm": 490, "reflectance_percent": 38}, "interband_ε2": {"0.5 eV": 62, "0.75 eV": 36, "1 eV": 23, "1.25 eV": 17, "1.5 eV": 14, "2 eV": 12, "3 eV": 13, "5 eV": 12}, "plasmonic_quality_−ε1/ε2_at_633_nm": 0.1, "colour_CIELAB": {"L*": 71, "a*": 7, "b*": 3, "C*": 8}, "sunlight_absorbed_by_an_opaque_piece_percent": 41, "daylight_through_a_10_nm_film_percent": 38, "width_of_hyperbolic_range_eV": 0.0, "absorption_of_a_small_sphere_in_water_um2_per_um3": {"400 to 700 nm": 15, "700 to 1350 nm": 6.9}, "mean_interband_ε2_from_800_to_2500_nm": 27}, "ground_state": {"method": "r²SCAN", "program": "dft", "energy_above_hull_meV_per_atom": 59, "magnetic_order": "none"}, "notes_on_the_results": {"notes": ["The mean ε₁ first rises through zero at 2.11 eV, but with an ε₂ of 12 that is too damped to count as a plasmon. The lowest zero that is sharp, or has little loss, is the plasmon at 11.42 eV.", "Up to 8 eV, the mean ε₂ of the transitions between bands has a local peak of 22 at 3.8 eV. It is already over 1 at 0.3 eV, the lowest energy that is looked at, so no onset is given. A clear window, in which it stays under 1 just above the plasmon, is looked for only where the plasmon lies under 5 eV.", "At 633 nm, depending on the polarisation, it reflects 50% across c and 47% along c, a contrast of 3 points.", "Between 0.5 and 5 eV, a small sphere of it in water absorbs with its most prominent peak at 2.20 eV, where its cross-section for each volume is 18 μm² per μm³ and ε is 1.7 + 9.9i for the polarisation that absorbs most. By 5 eV that cross-section has risen further, to 44. The sphere's plasmon needs ε₁ near −3.5 and a small ε₂.", "From 4.02 eV to 4.13 eV, ε₁ is negative for one polarisation and positive for another. But to count as hyperbolic it has to be larger in size than ε₂ in both, and no such range is 0.05 eV wide. Within that stretch it comes nearest at 4.04 eV, where ε is 0.59 + 20i across c and −0.82 + 23i along c."]}, "run_times": {"this_property": ["r²SCAN single point with independent-particle optics (8 atoms, 484 k-points, 242-point k-mesh for the optics, 143 bands, k·p interpolation between the k-points): 1.8 min on 4 vCPUs (AMD EPYC)."]}}